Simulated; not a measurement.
{"defect": "a vacancy of O", "passivant": "SH", "place": "0.5 Å into the amorphous InGaZnO₄ from interface 1, amorphous InGaZnO₄ under amorphous SiO₂", "stack": "amorphous SiO₂ on amorphous InGaZnO₄ (model 2)", "series": ["the passivants of one O vacancy (at O186, a vacancy of O) in a stack of amorphous SiO₂ on amorphous InGaZnO₄ (model 2), by the passivant"], "model": "The clean cell has 245 atoms and is 11.0 × 11.0 Å in the plane. It repeats 14 Å of amorphous InGaZnO₄ and 13 Å of amorphous SiO₂, with no vacuum. The periodic stack has 14 Å of amorphous InGaZnO₄ and 13 Å of amorphous SiO₂, with two abrupt interfaces and no hydrogen. Both glasses were melted and quenched together, with walls to keep their cations from mixing, on the learned potential NEP89, and then annealed on the learned potential PET-MAD, while a restraint kept the layers from polarising along the normal. This one was chosen from 8 that r²SCAN relaxed, by their energies, gaps, built-in fields and odd coordinations. r²SCAN aged it by keeping whichever of 280 local disturbances lowered it, and relaxed its atoms and its period at a fixed area. It is one model of many possible local structures.", "method": "Plane-wave PAW DFT in our DFT code, with waves that fade out about a cutoff of 510 eV and end at 561, the one k-point (¼, ¼, ¼) and 0.01 eV of Gaussian smearing. The meta-GGA r²SCAN and the screened hybrid HSE06 each relaxed all the atoms, at a fixed lattice. The learned potential PET-MAD, which knows no charge, relaxed 52 starts of the bare defect and 78 with the passivant, and proposed their forms. Rough neutral single points, and then the relaxed states' orbitals, suggested which charges could be stable with the Fermi level between about -1.5 and 4.2 eV on HSE06's scale below. No charge past ±4 was tried, nor past ±2 in a cell that differs from the clean one only by an O atom or an added H. This case is an exception, as its search went on to +7. r²SCAN relaxed the likeliest forms, and any that were built by rule, with the charge +2, +1 or 0 when bare and +7, +6, +5, +4, +3, +2, +1 or 0 with the passivant. In each charge that the bare defect or the passivated one held, it also relaxed any new form among the lowest two that another learned potential found from those forms and 32 or more distortions. For the bare and the passivated defect that search had two rounds, whose starts and forms are counted together, repeats included. The second had more and other distortions, and handed up to twice as many forms to r²SCAN. There were also starts with the guest bonded to nearby O atoms, as nitrite, sulfite or selenite, and with any H of its own as a proton beside it. In the end, in the model of the images, one Gaussian and its dipole were replaced, unless that gave a lower energy, by three Gaussian charges of either sign, at the defect's centre and 4 Å above and below it, which add up to its own and are fitted to the far atoms' potential. The forms were then ranked again. HSE06 relaxed the lowest of them, and further starts. Each charge's lowest state was then solved again with a free spin and a search for lower electronic states. A charge counts only if it stays at the defect, and its periodic images are removed by this study's own solution of Komsa and Pasquarello's model for layered dielectrics. The single points are only of the charges that HSE06 holds. So small a cell can't show a shallow level. A layer's band edges are calculated apart, in the same functional on a k-mesh, and lined up by the potential at its inner atoms. They are the bulk material's, and lack a thin layer's confinement, though a monolayer's are those of the lone sheet. A crystal's have r²SCAN's shift from spin–orbit coupling, which nothing else has, and a glass's lie in the tails of its bands. No energy has vibrations or temperature.", "known_errors": "Against 10 measured activation energies of H₂'s reaction with dangling bonds and of the H's loss, with zero-point terms, HSE06 was 0.35 eV off on average (16% of their size). That missed our marks, but beat predicting no change between like cases. The others' mean misses were: HISS 0.36 eV (17%), r²SCAN 0.39 eV (18%). At the Si and Ge of a channel, its barriers counted from H₂ in the gas were on average 0.33 eV too low (21%), and its energies to free an H atom 0.48 eV too high (18%). Some of the measured barriers count from H₂ dissolved in the oxide, which could move that first error by 0.1 eV (6%) either way. Those are all in Si, SiGe, SiC or SiO₂, and no other material's, passivant's or step's energy was checked. r²SCAN's anharmonic X–H stretches were on average 2.6% from 12 measured ones, some of them on free surfaces. That failed our check, as it did no better between like cases than predicting no change. Against 10 measured levels of dangling bonds at Si and SiC under SiO₂, HSE06 was 0.58 eV off on average (28% of the gap). That failed our check, as it did no better between like cases than predicting no change. On Si its +1/0 levels were on average 0.31 eV too low (28%), and its 0/−1 levels 0.13 eV too high (12%). On SiC those of a C adatom over a second-layer C, which may not be the measured centre, were 2.01 eV too high (62%). Against 46 measured levels of main-group defects in bulk crystals, placed in the middle of such stacks' channels, HSE06 gave a value for 43, and was 0.13 eV off on average (7% of the gap). That missed our marks, but beat predicting no change between like cases. Against 24 measured levels of transition metals placed likewise, HSE06 was 0.18 eV off on average (13% of the gap). That passed our check. Against 9 measured levels in insulators, which are less surely assigned, HSE06 gave a value for 7, and was 0.54 eV off on average (8% of the insulator's calculated gap), mostly too low. That missed our marks, but beat predicting no change between like cases. Against 36 measured valence offsets at insulators, HSE06 was 0.73 eV off on average (36% of their size), mostly too low. That missed our marks, but beat predicting no change between like cases. HSE06's isotropic hyperfine couplings were a median of 22% from 9 measured ones. That missed our marks, but beat predicting no change between like cases. This stack's HSE06 barrier for holes from amorphous InGaZnO₄ into amorphous SiO₂, as a mean over its interfaces, is 0.48 eV (30%) under one laboratory's measurement. A 4×4 k-mesh moved r²SCAN's formation energies of seven defects by up to 0.03 eV (about 1%) in a stack on Si that is 12 Å wide, and a Si vacancy's by 0.18 eV (about 5%) in one of 11 Å. The search for forms had one round unless the method says two, and it can miss a lower one, above all in a glass. After one round, a harder search put some charge over 0.1 eV lower in r²SCAN in 18 of 70 random defects, by 0.55 eV on average (19% of those formation energies) and up to 1.3. After two, a third round did so in 8 of 50 others, by 0.47 eV on average (23% of those formation energies) and up to 1.0. A state with fewer than two unpaired electrons had our DFT code's light search for lower electronic states, and its standard one lowered none of 180 such states. In 139 defects, VASP's r²SCAN levels on the same structures differed by 0.02 eV on average (0.8% of the first layer's HSE06 gap). In 73 cases drawn at random, a wider search from another seed found a passivated form over 0.1 eV lower in r²SCAN for 21, by up to 3.44 eV (74% of its binding energy). In 69 cases, VASP's r²SCAN binding energy on the same structures differed by 0.03 eV on average (0.5%).", "notes": ["In HSE06's charge +7 the group has come apart, as H247 has left it.", "In HSE06's charge +7 the passivant has left the vacancy's neighbours, and bonds only to O76, O233 and O210. That charge's energies and levels are those of the open vacancy with the passivant beside it.", "In HSE06's charge +6 the group has come apart, as H247 has left it.", "In HSE06's charge +6 the passivant has left the vacancy's neighbours, and bonds only to O76 and O233. That charge's energies and levels are those of the open vacancy with the passivant beside it.", "In HSE06's charge +5 the group has come apart, as H247 has left it.", "In HSE06's charge +1 the group has come apart, as H247 has left it.", "At a level outside the gap of amorphous InGaZnO₄, one of the two charges would in time give its carrier to those bands. It stays at the defect here, since this thin cell's gap is wider or its own atoms hold it.", "Bare: In HSE06 these atoms have left their sites in the clean stack, by up to 2.2 Å: in charge +2, Si157; in charge +1 and 0, Zn44 and Si157. The energies and levels of such a charge include that rearrangement.", "Bare: In HSE06's charge +2, +1 and 0 the stack has rebonded well beyond the defect, and an atom over 5 Å away has moved by over 1 Å. Its energy and levels include that rearrangement.", "Bare: No vacancy was annealed. An ionic glass can close up around an ionised one, so charge +2 may reach lower forms, which would raise its levels. In two bulk cells of amorphous IGZO, anneals gained 0.5 to 0.9 eV, though much of that may have been the glass's own ageing.", "Bare: A level within about 1 eV of an edge of amorphous InGaZnO₄ may be that of a carrier which the glass traps by itself, beside the defect.", "With the passivant: In HSE06 these atoms have left their sites in the clean stack, by up to 2.4 Å: in charge +7 and +6, Zn56, Si157, O177 and O204; in charge +5, S246, Si157, O177 and O204. The energies and levels of such a charge include that rearrangement.", "With the passivant: In HSE06's charge +7, +6 and +5 the stack has rebonded well beyond the defect, and an atom over 5 Å away has moved by over 1 Å. Its energy and levels include that rearrangement.", "With the passivant: In HSE06 the far atoms' potential fits the model of charge +7, +6 and +5 poorly, so its correction is less sure.", "With the passivant: A level within about 1 eV of an edge of amorphous InGaZnO₄ may be that of a carrier which the glass traps by itself, beside the defect.", "Bare: In HSE06's charge +2, +1 and 0 the atoms that have moved or rebonded reach nearly or right across the cell, so that form may need its own periodic images. "], "conventions": "Edges, levels and orbitals count from each functional's own valence edge of amorphous InGaZnO₄, where that layer comes nearest to the bare defect. A built-in field makes that edge vary with depth, which moves any energy that changes the charge. A binding energy is what it takes to remove the passivant, and a reaction energy is negative where passivation gives energy off. A solid element has its r²SCAN structure, a dense k-mesh, and no spin unless it's Cr, Mn, Fe, Co or Ni. An energy at an edge or at mid-gap has the Fermi level there in amorphous InGaZnO₄, and each defect in its lowest held charge. Atoms keep their numbers in the clean stack, added ones follow those, and z runs across the layers. Each near atom is at its periodic image nearest the defect, so a bond may cross the cell's edge. An IAO charge is an atom's charge in our DFT code's intrinsic atomic orbitals.", "band_edges_eV": {"HSE06": {"amorphous InGaZnO₄": {"valence": 0.0, "conduction": 2.62}, "amorphous SiO₂": {"valence": -1.47, "conduction": 6.0}}, "HISS": {"amorphous InGaZnO₄": {"valence": 0.0, "conduction": 3.55}, "amorphous SiO₂": {"valence": -1.63, "conduction": 6.91}}, "TASK": {"amorphous InGaZnO₄": {"valence": 0.0, "conduction": 2.47}, "amorphous SiO₂": {"valence": -1.7, "conduction": 6.8}}, "r²SCAN": {"amorphous InGaZnO₄": {"valence": 0.0, "conduction": 1.51}, "amorphous SiO₂": {"valence": -1.45, "conduction": 4.91}}}, "binding_energy_eV": {"against a free SH radical": {"with both in charge +1": {"HSE06": 4.43, "HISS": 4.55, "r²SCAN": 4.61}, "at the valence edge": {"HSE06": 6.53, "HISS": 8.61, "r²SCAN": 3.33}, "at mid-gap": {"HSE06": 2.68, "HISS": 2.6, "r²SCAN": 3.26}, "at the conduction edge": {"HSE06": 3.99, "HISS": 4.09, "r²SCAN": 4.01}}}, "reaction_energy_at_mid-gap_eV": {"exchanging atoms with orthorhombic S₈ and H₂ molecules": {"HSE06": -1.33, "HISS": -1.36, "r²SCAN": -1.82}, "from H₂S, giving off 1/2 H₂": {"HSE06": -0.91, "HISS": -0.87, "r²SCAN": -1.53}}, "effect on the gap of amorphous InGaZnO₄": {"bare, it has the charge +2 across the gap, as a fixed charge or an ionised donor; with the passivant, it has a deep level in the gap, but in charge +6 the passivant has left the vacancy, though the search didn't reach charge +8, which may be lower": ["HSE06"], "bare, it has a deep level in the gap; with the passivant, it has a deep level in the gap, but in charge +6 the passivant has left the vacancy, though the search didn't reach charge +8, which may be lower": ["HISS"], "bare, it has a deep level in the gap; with the passivant, it has a deep level in the gap, though the search didn't reach charge +8, which may be lower": ["TASK"], "bare, it has the charge +2 across the gap, as a fixed charge or an ionised donor; with the passivant, it has a deep level in the gap, though the search didn't reach charge +8, which may be lower": ["r²SCAN"]}, "lowest_held_charges_as_the_Fermi_level_rises_through_that_gap": {"bare": {"HSE06": ["+2"], "HISS": ["+2", "0"], "TASK": ["+2", "0"], "r²SCAN": ["+2"]}, "passivated": {"HSE06": ["+6", "+5", "+1"], "HISS": ["+6", "+5", "+1"], "TASK": ["+5", "+1"], "r²SCAN": ["+5", "+1"]}}, "charge_transition_levels_eV": {"bare": {"+2/+1, which are never the lowest together in HSE06": {"HSE06": 3.06, "HISS": 3.73, "TASK": 2.25, "r²SCAN": 2.11}, "+2/0": {"HSE06": 2.78, "HISS": 3.41, "TASK": 1.97, "r²SCAN": 1.88}, "+1/0, which are never the lowest together in HSE06": {"HSE06": 2.5, "HISS": 3.09, "TASK": 1.7, "r²SCAN": 1.65}}, "passivated": {"+7/+6": {"HSE06": -1.44, "HISS": -1.13, "TASK": -2.54}, "+6/+5": {"HSE06": 0.62, "HISS": 1.12, "TASK": -0.19, "r²SCAN": -0.22}, "+5/+1": {"HSE06": 1.13, "HISS": 1.67, "TASK": 0.09, "r²SCAN": 0.21}}}, "agreement_of_the_functionals": {"spread_of_the_binding_energy_at_mid-gap": "0.66 eV, or 25% of HSE06's binding energy", "all_give_the_reaction_with_the_elements_one_sign": true}, "bare_at_mid-gap_in_HSE06": [{"charge": "+2", "net_spin_moment_mu_B": 0, "atoms": [{"atom": "Si157", "bonds_angstrom": {"O233": 1.594, "O204": 1.61, "O177": 1.629, "O134": 1.816}, "bond_angles_degrees": [94.7, 100.8, 105.3, 106.9, 123.1, 127.9], "iao_charge": 1.8, "iao_charge_in_the_clean_stack": 1.75}, {"atom": "Zn44", "bonds_angstrom": {"O224": 1.837, "O106": 1.851, "O126": 2.046, "O234": 2.139}, "bond_angles_degrees": [87.4, 92.5, 96.8, 97.9, 107.7, 158.4], "iao_charge": 1.53, "iao_charge_in_the_clean_stack": 1.53}, {"atom": "In33", "bonds_angstrom": {"O106": 2.033, "O78": 2.053, "O79": 2.082, "O122": 2.145, "O241": 2.207}, "iao_charge": 1.3, "iao_charge_in_the_clean_stack": 1.25}, {"atom": "In34", "bonds_angstrom": {"O98": 2.021, "O222": 2.12, "O78": 2.121, "O183": 2.241, "O82": 2.252}, "iao_charge": 1.3, "iao_charge_in_the_clean_stack": 1.29}, {"atom": "O192", "bonds_angstrom": {"Si158": 1.615, "In36": 2.102, "In23": 2.38}, "bond_angles_degrees": [92.8, 98.4, 114.5], "iao_charge": -0.89, "iao_charge_in_the_clean_stack": -0.91}, {"atom": "In36", "bonds_angstrom": {"O221": 2.024, "O233": 2.056, "O120": 2.067, "O192": 2.102, "O134": 2.256}, "iao_charge": 1.32, "iao_charge_in_the_clean_stack": 1.34}, {"atom": "O87", "bonds_angstrom": {"Si158": 1.606, "Si149": 1.638}, "bond_angles_degrees": [123.2], "iao_charge": -0.91, "iao_charge_in_the_clean_stack": -0.88}, {"atom": "Zn48", "bonds_angstrom": {"O89": 1.955, "O111": 1.957, "O107": 2.057, "O105": 2.11}, "bond_angles_degrees": [79.6, 91.6, 93.9, 103.2, 151.0, 158.5], "iao_charge": 1.54, "iao_charge_in_the_clean_stack": 1.54}], "distances_across_the_defect_angstrom": {"Zn44–In33": 3.47, "Si157–Zn44": 5.73, "Si157–In33": 6.25}, "new_bonds_angstrom": {"In36–O192": 2.1, "Zn44–O126": 2.05, "Zn56–O77": 2.13, "O134–Si157": 1.82}, "broken_bonds_angstrom": {"In34–O192": 3.06, "In36–O87": 3.13, "Zn48–O126": 2.98, "Zn56–O233": 3.49}, "largest_move_of_a_host_atom_angstrom": {"within 5 Å": 2.14, "beyond": 1.12}, "included_correction_for_periodic_images_eV": 0.19}], "passivated_in_HSE06": [{"charge": "+7", "net_spin_moment_mu_B": 0, "atoms": [{"atom": "S246", "bonds_angstrom": {"O76": 1.427, "O233": 1.502, "O210": 2.055}, "bond_angles_degrees": [100.2, 104.5, 108.3], "iao_charge": 1.68}, {"atom": "H247", "bonds_angstrom": {"O106": 0.963}, "iao_charge": 0.36}, {"atom": "Ga2", "bonds_angstrom": {"O73": 1.857, "O68": 1.863, "O227": 1.883, "O225": 1.91}, "bond_angles_degrees": [90.9, 96.1, 99.2, 113.9, 122.5, 130.1], "iao_charge": 1.06, "iao_charge_in_the_clean_stack": 1.02}, {"atom": "O84", "bonds_angstrom": {"In26": 2.038, "In38": 2.055, "In39": 2.178}, "bond_angles_degrees": [102.6, 114.6, 120.7], "iao_charge": -0.84, "iao_charge_in_the_clean_stack": -0.79}, {"atom": "O231", "bonds_angstrom": {"Ga10": 1.849, "In21": 2.093, "In39": 2.146}, "bond_angles_degrees": [98.9, 127.9, 128.9], "iao_charge": -0.81, "iao_charge_in_the_clean_stack": -0.78}, {"atom": "Ga3", "bonds_angstrom": {"O73": 1.932, "O109": 1.938, "O65": 1.939, "O133": 1.952, "O80": 1.974}, "iao_charge": 1.09, "iao_charge_in_the_clean_stack": 1.03}, {"atom": "O127", "bonds_angstrom": {"Ga19": 1.795, "Ga12": 1.818, "Zn55": 2.032}, "bond_angles_degrees": [105.8, 115.0, 138.7], "iao_charge": -0.89, "iao_charge_in_the_clean_stack": -0.79}, {"atom": "Ga9", "bonds_angstrom": {"O121": 1.796, "O83": 1.804, "O103": 1.846, "O81": 1.873}, "bond_angles_degrees": [91.4, 98.0, 102.1, 110.7, 125.4, 126.4], "iao_charge": 1.07, "iao_charge_in_the_clean_stack": 1.05}], "new_bonds_angstrom": {"Ga2–O227": 1.88, "Ga3–O73": 1.93, "Ga6–O202": 2.18, "Ga7–O228": 2.02, "Ga18–O179": 1.97, "Ga19–O126": 1.93, "In24–O212": 2.38, "In25–O135": 2.13, "In26–O189": 2.14, "In27–O63": 2.34, "In32–O96": 2.13, "In35–O69": 2.28, "In36–O192": 2.03, "Zn41–O121": 1.97, "Zn44–O126": 1.98, "Zn47–O69": 2.26, "Zn48–O63": 2.02, "Zn53–O92": 2.02, "Zn53–O139": 2.01, "Zn55–O127": 2.03, "Zn56–O77": 1.91, "Zn56–O119": 2.05, "Zn59–O89": 2.02, "Zn60–O66": 2.15, "O76–S246": 1.43, "O106–H247": 0.96, "O134–Si157": 1.7, "O210–S246": 2.05, "O233–S246": 1.5}, "broken_bonds_angstrom": {"Ga2–O84": 3.32, "Ga2–O231": 2.6, "Ga3–O127": 3.49, "Ga9–O189": 3.04, "Ga12–O77": 3.43, "Ga14–O239": 2.38, "Ga16–O129": 2.61, "Ga18–O121": 2.68, "Ga19–O106": 2.69, "In22–O92": 2.64, "In24–O76": 3.2, "In25–O110": 3.52, "In25–O119": 3.91, "In32–O126": 2.81, "In34–O192": 2.95, "In36–O87": 3.44, "In36–O233": 3.42, "In38–O96": 3.31, "Zn41–O139": 2.88, "Zn45–O63": 2.83, "Zn48–O89": 2.5, "Zn48–O126": 3.03, "Zn50–O135": 2.67, "Zn51–O69": 3.04, "Zn53–O73": 3.82, "Zn53–O227": 2.62, "Zn54–O228": 3.35, "Zn55–O179": 3.3, "Zn56–O76": 3.36, "Zn56–O233": 4.26, "Zn59–O86": 3.17}, "largest_move_of_a_host_atom_angstrom": {"within 5 Å": 2.4, "beyond": 1.31}, "localised_orbitals": [{"eV": 0.93, "spin": "both", "filling": 0.0, "share_on_the_near_atoms": 0.92, "largest_shares": {"S246": 0.49, "O76": 0.16, "O210": 0.15, "O233": 0.1}}], "included_correction_for_periodic_images_eV": 4.52}, {"charge": "+6", "net_spin_moment_mu_B": 1, "atoms": [{"atom": "S246", "bonds_angstrom": {"O76": 1.469, "O233": 1.582}, "bond_angles_degrees": [107.7], "iao_charge": 1.21}, {"atom": "H247", "bonds_angstrom": {"O106": 0.967}, "iao_charge": 0.36}, {"atom": "O76", "bonds_angstrom": {"S246": 1.469, "Zn58": 2.1}, "bond_angles_degrees": [160.5], "iao_charge": -0.8, "iao_charge_in_the_clean_stack": -1.17}, {"atom": "Ga2", "bonds_angstrom": {"O73": 1.854, "O68": 1.864, "O227": 1.882, "O225": 1.912}, "bond_angles_degrees": [91.0, 95.9, 99.1, 113.7, 122.3, 130.6], "iao_charge": 1.06, "iao_charge_in_the_clean_stack": 1.02}, {"atom": "O84", "bonds_angstrom": {"In26": 2.04, "In38": 2.056, "In39": 2.172}, "bond_angles_degrees": [102.6, 115.6, 120.5], "iao_charge": -0.84, "iao_charge_in_the_clean_stack": -0.79}, {"atom": "O231", "bonds_angstrom": {"Ga10": 1.853, "In21": 2.092, "In39": 2.145}, "bond_angles_degrees": [99.0, 127.4, 129.3], "iao_charge": -0.81, "iao_charge_in_the_clean_stack": -0.78}, {"atom": "Ga3", "bonds_angstrom": {"O73": 1.936, "O109": 1.938, "O65": 1.945, "O133": 1.954, "O80": 1.958}, "iao_charge": 1.09, "iao_charge_in_the_clean_stack": 1.03}, {"atom": "O127", "bonds_angstrom": {"Ga19": 1.8, "Ga12": 1.818, "Zn55": 2.018}, "bond_angles_degrees": [106.1, 114.8, 137.1], "iao_charge": -0.9, "iao_charge_in_the_clean_stack": -0.79}], "new_bonds_angstrom": {"Ga2–O227": 1.88, "Ga3–O73": 1.94, "Ga6–O202": 2.27, "Ga7–O228": 2.03, "Ga18–O179": 1.96, "Ga19–O126": 1.94, "In24–O212": 2.44, "In25–O135": 2.14, "In26–O189": 2.15, "In27–O63": 2.33, "In32–O96": 2.15, "In35–O69": 2.29, "In36–O192": 2.06, "Zn41–O121": 1.97, "Zn44–O126": 1.99, "Zn47–O69": 2.24, "Zn48–O63": 2.03, "Zn53–O92": 2.02, "Zn53–O139": 2.01, "Zn55–O127": 2.02, "Zn56–O77": 1.91, "Zn56–O119": 2.07, "Zn59–O89": 2.02, "Zn60–O66": 2.17, "O76–S246": 1.47, "O106–H247": 0.97, "O134–Si157": 1.74, "O233–S246": 1.58}, "broken_bonds_angstrom": {"Ga2–O84": 3.33, "Ga2–O231": 2.6, "Ga3–O127": 3.43, "Ga9–O189": 3.04, "Ga12–O77": 3.43, "Ga16–O129": 2.64, "Ga18–O121": 2.7, "Ga19–O106": 2.54, "In22–O92": 2.65, "In24–O76": 3.38, "In25–O110": 3.51, "In25–O119": 3.92, "In32–O126": 2.69, "In34–O192": 2.88, "In36–O87": 3.2, "In36–O233": 2.64, "In38–O96": 3.33, "Zn41–O139": 2.86, "Zn45–O63": 2.83, "Zn48–O89": 2.47, "Zn48–O126": 2.96, "Zn50–O135": 2.67, "Zn51–O69": 3.05, "Zn53–O73": 3.82, "Zn53–O227": 2.64, "Zn54–O228": 3.33, "Zn55–O179": 3.31, "Zn56–O76": 3.29, "Zn56–O233": 4.04, "Zn59–O86": 3.11}, "largest_move_of_a_host_atom_angstrom": {"within 5 Å": 2.29, "beyond": 1.29}, "hirshfeld_spins": {"S246": 0.55, "O76": 0.27, "O233": 0.08}, "hyperfine_couplings_MHz": [{"atom": "S246", "isotope": "S-33", "isotropic": 31.9, "principal_values": [-39.9, -32.7, 168.1]}, {"atom": "O76", "isotope": "O-17", "isotropic": -31.8, "principal_values": [-131.8, 17.3, 19.1]}, {"atom": "O233", "isotope": "O-17", "isotropic": -11.9, "principal_values": [-38.0, 0.0, 2.5]}, {"atom": "Si157", "isotope": "Si-29", "isotropic": -28.7, "principal_values": [-33.0, -26.6, -26.4]}], "localised_orbitals": [{"eV": -1.56, "spin": "up", "filling": 1.0, "share_on_the_near_atoms": 0.48, "largest_shares": {"S246": 0.28, "O76": 0.12, "O233": 0.06}}, {"eV": -1.55, "spin": "up", "filling": 1.0, "share_on_the_near_atoms": 0.35, "largest_shares": {"S246": 0.2, "O76": 0.09, "O233": 0.04, "O93": 0.04}}, {"eV": 1.26, "spin": "down", "filling": 0.0, "share_on_the_near_atoms": 0.91, "largest_shares": {"S246": 0.54, "O76": 0.24, "O233": 0.08}}], "included_correction_for_periodic_images_eV": 2.88}, {"charge": "+5", "net_spin_moment_mu_B": 0, "atoms": [{"atom": "S246", "bonds_angstrom": {"O76": 1.531, "O233": 1.683, "Zn56": 2.453}, "bond_angles_degrees": [95.6, 105.1, 110.0], "iao_charge": 0.73}, {"atom": "H247", "bonds_angstrom": {"O106": 0.972}, "iao_charge": 0.36}, {"atom": "Ga2", "bonds_angstrom": {"O73": 1.85, "O68": 1.866, "O227": 1.884, "O225": 1.912}, "bond_angles_degrees": [90.8, 95.6, 99.5, 114.2, 122.4, 130.2], "iao_charge": 1.06, "iao_charge_in_the_clean_stack": 1.02}, {"atom": "O84", "bonds_angstrom": {"In26": 2.041, "In38": 2.058, "In39": 2.164}, "bond_angles_degrees": [102.2, 116.3, 120.7], "iao_charge": -0.84, "iao_charge_in_the_clean_stack": -0.79}, {"atom": "O231", "bonds_angstrom": {"Ga10": 1.857, "In21": 2.09, "In39": 2.14}, "bond_angles_degrees": [99.2, 126.8, 129.8], "iao_charge": -0.81, "iao_charge_in_the_clean_stack": -0.78}, {"atom": "Ga3", "bonds_angstrom": {"O109": 1.932, "O73": 1.944, "O65": 1.952, "O80": 1.952, "O133": 1.953}, "iao_charge": 1.09, "iao_charge_in_the_clean_stack": 1.03}, {"atom": "O127", "bonds_angstrom": {"Ga19": 1.797, "Ga12": 1.825, "Zn55": 2.009}, "bond_angles_degrees": [106.8, 113.4, 137.0], "iao_charge": -0.9, "iao_charge_in_the_clean_stack": -0.79}, {"atom": "Ga9", "bonds_angstrom": {"O121": 1.793, "O83": 1.807, "O103": 1.849, "O81": 1.871}, "bond_angles_degrees": [91.8, 98.5, 102.1, 109.3, 124.0, 128.0], "iao_charge": 1.06, "iao_charge_in_the_clean_stack": 1.05}], "new_bonds_angstrom": {"Ga2–O227": 1.88, "Ga3–O73": 1.94, "Ga6–O202": 2.23, "Ga7–O228": 2.03, "Ga18–O179": 1.94, "Ga19–O126": 1.94, "In24–O212": 2.43, "In25–O135": 2.16, "In26–O189": 2.15, "In27–O63": 2.29, "In32–O96": 2.17, "In35–O69": 2.28, "In36–O192": 2.1, "Zn41–O121": 1.96, "Zn44–O126": 2.01, "Zn47–O69": 2.21, "Zn48–O63": 2.05, "Zn50–O129": 2.27, "Zn53–O92": 2.02, "Zn53–O139": 2.01, "Zn55–O127": 2.01, "Zn56–O77": 1.92, "Zn56–S246": 2.45, "Zn59–O89": 2.13, "Zn60–O66": 2.2, "O76–S246": 1.53, "O106–H247": 0.97, "O134–Si157": 1.76, "O233–S246": 1.68}, "broken_bonds_angstrom": {"Ga2–O84": 3.32, "Ga2–O231": 2.6, "Ga3–O127": 3.38, "Ga9–O189": 3.02, "Ga12–O77": 3.28, "Ga16–O129": 2.71, "Ga18–O121": 2.75, "Ga19–O106": 2.53, "In22–O92": 2.66, "In24–O76": 3.19, "In25–O110": 3.46, "In25–O119": 3.85, "In32–O126": 2.51, "In34–O192": 2.83, "In36–O87": 3.16, "In38–O96": 3.38, "Zn41–O139": 2.84, "Zn45–O63": 2.78, "Zn48–O89": 2.32, "Zn48–O126": 2.95, "Zn50–O135": 2.69, "Zn51–O69": 3.06, "Zn53–O73": 3.81, "Zn53–O227": 2.64, "Zn54–O228": 3.3, "Zn55–O179": 3.32, "Zn56–O76": 3.02, "Zn56–O233": 3.42, "Zn59–O86": 2.94}, "largest_move_of_a_host_atom_angstrom": {"within 5 Å": 2.19, "beyond": 1.27}, "localised_orbitals": [{"eV": -0.18, "spin": "both", "filling": 1.0, "share_on_the_near_atoms": 0.87, "largest_shares": {"S246": 0.46, "O76": 0.25, "Zn56": 0.08}}], "included_correction_for_periodic_images_eV": 2.02}, {"charge": "+1", "net_spin_moment_mu_B": 0, "atoms": [{"atom": "S246", "bonds_angstrom": {"Si157": 2.188, "Zn44": 2.276, "Zn56": 2.445, "In33": 2.713}, "bond_angles_degrees": [79.6, 84.4, 113.1, 114.1, 116.2, 149.6], "iao_charge": -0.74}, {"atom": "H247", "bonds_angstrom": {"O76": 0.966}, "iao_charge": 0.39}, {"atom": "In34", "bonds_angstrom": {"O98": 2.01, "O222": 2.111, "O78": 2.122, "O183": 2.209, "O82": 2.275}, "iao_charge": 1.29, "iao_charge_in_the_clean_stack": 1.29}, {"atom": "O192", "bonds_angstrom": {"Si158": 1.609, "In36": 2.246, "In23": 2.298}, "bond_angles_degrees": [92.7, 99.1, 104.7], "iao_charge": -0.89, "iao_charge_in_the_clean_stack": -0.91}], "new_bonds_angstrom": {"In33–S246": 2.71, "In36–O192": 2.25, "Zn44–S246": 2.28, "Zn56–S246": 2.45, "O76–H247": 0.97, "Si157–S246": 2.19}, "broken_bonds_angstrom": {"In34–O192": 2.87}, "largest_move_of_a_host_atom_angstrom": {"within 5 Å": 0.74, "beyond": 0.55}, "localised_orbitals": [{"eV": -0.68, "spin": "both", "filling": 1.0, "share_on_the_near_atoms": 0.49, "largest_shares": {"S246": 0.24, "Zn44": 0.07, "O224": 0.06, "O106": 0.06}}], "included_correction_for_periodic_images_eV": 0.09, "near_atoms_angstrom": {"S246": [-1.07, -0.75, -0.27], "H247": [1.07, 0.75, 0.27], "O76": [1.38, 0.93, -0.62], "Zn56": [0.96, -0.85, -1.64], "Si157": [0.16, -1.71, 1.26], "O233": [1.22, -2.25, 0.18], "O204": [0.79, -0.68, 2.35], "O79": [-1.3, 2.27, 0.13], "O210": [-0.79, 1.24, 2.62], "In24": [0.15, 2.72, -1.42], "In33": [-2.88, 1.15, -0.96], "Si174": [-1.26, 2.49, 1.74], "O177": [-0.85, -2.68, 2.02], "Si164": [0.06, 0.21, 3.51], "Zn44": [-2.76, -2.05, -1.07], "Zn58": [3.13, 1.78, -0.38], "O99": [1.81, 3.67, -0.35], "O106": [-3.64, -0.58, -1.92], "O180": [3.76, 1.14, 1.47], "In36": [2.94, -3.51, 0.23], "Si158": [2.53, 4.52, 0.88], "O78": [-4.24, 2.48, -1.85], "O183": [4.27, 3.04, -1.3], "In23": [3.1, 4.78, -1.91], "O98": [-4.03, 5.05, 0.59], "O192": [3.71, 5.38, 0.22], "In34": [-4.95, 4.31, -1.03], "O82": [-3.36, 5.27, -2.35], "O222": [5.02, 5.28, -2.61]}}], "hydrogen's_vibrations_in_r²SCAN": {"charge": "+1", "stretches_with_only_that_bond's_atoms_moving_per_cm": [{"bond": "O76–H247", "length_angstrom": 0.97, "with_H": {"harmonic": 3681, "anharmonic_fundamental": 3500}, "with_D": {"harmonic": 2680, "anharmonic_fundamental": 2583}}]}, "higher_forms_with_the_passivant": {"charge +1": {"r²SCAN": [{"eV_higher": 0.35, "net_spin_moment_mu_B": 0, "new_bonds_angstrom": {"Ga6–O202": 2.09, "In28–O134": 2.31, "In33–S246": 2.71, "In36–O192": 2.15, "Zn44–O120": 2.02, "Zn44–O126": 2.17, "Zn56–S246": 2.39, "O76–H247": 0.97, "Si157–S246": 2.16}, "broken_bonds_angstrom": {"In34–O192": 3.23, "In36–O87": 3.15, "Zn44–O234": 2.85}}, {"eV_higher": 0.84, "net_spin_moment_mu_B": 0, "new_bonds_angstrom": {"In24–O212": 2.34, "In33–S246": 2.67, "In36–O192": 2.27, "Zn44–S246": 2.25, "Zn56–S246": 2.58, "O79–H247": 1.0, "Si157–S246": 2.22}, "broken_bonds_angstrom": {"In24–O79": 2.59, "In33–O79": 2.63, "In34–O192": 2.78, "Zn56–O233": 3.23}}]}}, "charges_tried_and_not_held_with_the_passivant": {"HSE06": {"+4": "an electron lay in the stack's own empty states, wholly or in part", "+2": "the charge or a change of bonds went elsewhere in the stack"}, "r²SCAN": {"+7": "a hole lay in the stack's own filled states, wholly or in part", "+4": "an electron lay in the stack's own empty states, wholly or in part", "+3": "a hole lay in the stack's own filled states, wholly or in part", "+2": "a hole lay in the stack's own filled states, wholly or in part", "0": "an electron lay in the stack's own empty states, wholly or in part"}}, "run_times": ["r²SCAN relaxation in our DFT code, 40 runs (244 to 246 atoms): 64 to 884 s each on 16 vCPUs (AMD EPYC, AMD EPYC 9755, AMD EPYC 9R45, Intel Xeon, Intel Xeon 6975P-C).", "search of the defect's forms with the learned potential PET-MAD, 4 runs (244 to 246 atoms): 370 to 587 s each on 16 vCPUs (AMD EPYC, Intel Xeon).", "r²SCAN single point with a search for lower states in our DFT code, 5 runs (244 to 246 atoms): 119 to 336 s each on 16 vCPUs (AMD EPYC, Intel Xeon 6975P-C).", "r²SCAN rough single points on the proposed forms in our DFT code, 11 runs (244 to 246 atoms): 41 to 453 s each on 16 vCPUs (AMD EPYC, AMD EPYC 9755, AMD EPYC 9R45, Intel Xeon, Intel Xeon 6975P-C).", "relaxations with a learned potential, and not DFT, 8 runs (244 to 246 atoms): 8 to 15 s each on one shared H100.", "HSE06 relaxation in our DFT code, 2 runs (245 to 246 atoms): 399 to 499 s each on 16 vCPUs (AMD EPYC).", "HSE06 single point with a search for lower states in our DFT code, 4 runs (244 to 245 atoms): 35 to 66 s each on one H200.", "HSE06 relaxation in our DFT code, 6 runs (244 to 246 atoms): 21 to 53 s each on one H100.", "HSE06 relaxation in our DFT code, 2 runs (244 atoms): 23 to 40 s each on one H200.", "HSE06 relaxation in our DFT code (246 atoms): 1,884 s on 32 vCPUs (Intel Xeon).", "HSE06 single point with a search for lower states in our DFT code (246 atoms): 1,186 s on 32 vCPUs (Intel Xeon).", "r²SCAN relaxation in our DFT code, 10 runs (245 to 246 atoms): 16 to 45 s each on one H100.", "r²SCAN single point with a search for lower states in our DFT code, 2 runs (246 atoms): 14 to 15 s each on one H100.", "HSE06 single point with a search for lower states in our DFT code, 3 runs (246 atoms): 39 to 44 s each on one H100.", "HISS single point with a search for lower states in our DFT code, 3 runs (244 to 245 atoms): 50 to 78 s each on one H200.", "HISS single point with a search for lower states in our DFT code, 5 runs (244 to 246 atoms): 54 to 83 s each on one H100.", "TASK single point with a search for lower states in our DFT code, 4 runs (244 to 245 atoms): 122 to 299 s each on 16 vCPUs (AMD EPYC, Intel Xeon).", "TASK single point with a search for lower states in our DFT code, 4 runs (246 atoms): 13 to 15 s each on one H100.", "r²SCAN displacements of hydrogen in our DFT code (246 atoms): 217 s on 16 vCPUs (AMD EPYC)."]}